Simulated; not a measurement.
{"formula": "Tl2Ca(CO3)2", "space_group": "R-3m", "property": "effective masses", "method": {"name": "r²SCAN+rVV10 without spin–orbit coupling or phonons, as the bare bands' conductivity masses, averaged over each edge's carriers at 300 K", "program": "The DFT code and BoltzTraP2 26.3.1"}, "notes": ["A carrier's mass is the harmonic mean over directions.", "The distance to the next band is the least at one k-point, among the states within 0.1 eV of the edge.", "Spin–orbit coupling on its heavy atoms can change the masses markedly.", "Coordinates of k are in the reciprocal axes of the conventional cell.", "The remaining notes are on the crystal's structure and ground state.", "The gap in r²SCAN+rVV10 is typically 20 to 30% too narrow, by our tests.", "With spin–orbit coupling a gap in r²SCAN+rVV10 is usually too narrow, so it needn't be nearer the real one than the gap without."], "caution": "Some of these results are doubtful; see the notes after them.", "values": {"electron_mass_mₑ": 1.3, "electron_masses_by_direction_mₑ": {"in the ab plane": 1.6, "along c": 0.94}, "electron_density_of_states_mass_mₑ": 5.5, "effective_density_of_conduction_states_at_300_K_per_cm3": 3.2e+20, "conduction_bottom_at": "zone-boundary point k = (0, 0.5, 1)", "distance_to_the_next_conduction_band_eV": 0.27, "hole_mass_mₑ": 3.3, "hole_masses_by_direction_mₑ": {"in the ab plane": 2.3, "along c": 28}, "hole_density_of_states_mass_mₑ": 4.4, "effective_density_of_valence_states_at_300_K_per_cm3": 2.3e+20, "valence_top_at": "Γ", "distance_to_the_next_valence_band_eV": 0.12}, "structure": {"cell": {"a": 5.451, "c": 18.586}, "sites": [["Tl", "6c", 0, 0, 0.211], ["Ca", "3a", 0, 0, 0], ["C", "6c", 0, 0, 0.4061], ["O", "18h", 0.1363, 0.8637, 0.5934]], "relaxed_in": "r²SCAN+rVV10", "starting_structure": "a calculated one, made by putting other elements into a structure from the Materials Project or the Crystallography Open Database and relaxing it with the learned potential PET-OMat"}, "ground_state": {"method": "r²SCAN+rVV10", "program": "dft", "energy_above_hull_meV_per_atom": 0, "magnetic_order": "none"}, "notes_on_the_results": {"notes": ["HSE06 puts the valence top at zone-boundary point k = (0, 0.5, 1), so the holes' masses may differ from these.", "The remaining notes are on the crystal's structure and ground state.", "The crystal's strongest bonds, judged by their lengths, formed layers before its relaxation, and now form a three-dimensional network."], "on_the_method": {"known_error": "We have no test on bands as narrow as its holes', whose masses depend strongly on the functional, and whose real carriers often hop as small polarons."}}, "run_times": {"this_property": ["r²SCAN+rVV10 single point with band energies, 2 runs (11 atoms, 108 k-points): 11 s (bands at 1 k-point) and 19 s (bands at 49 k-points) on 4 vCPUs (Intel Xeon).", "r²SCAN+rVV10 single point with band energies, 4 runs (11 atoms, 108 k-points): from 8 s (bands at 265 k-points) to 13 s (bands at 320 k-points) on 16 vCPUs (Intel Xeon), summing to 45 s.", "BoltzTraP2, band interpolation and Boltzmann transport (11 atoms, 5 bands, 568 irreducible k-points): 8 s on 4 vCPUs (AMD EPYC).", "Together these used 15 vCPU-minutes."]}}